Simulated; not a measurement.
{"formula": "Bi(TeO3)F", "space_group": "Pca2_1", "property": "refractive index and optical absorption", "method": {"name": "r²SCAN by independent particles, moved to HSE06's gap, without excitons, local fields, phonons or spin–orbit coupling", "program": "dft", "known_error": "In our tests on 54 crystals with direct gaps over 1.2 eV, it missed the refractive index measured below the gap by 3% on average, while Abbe numbers were about a quarter too high, and absorption near the edge was often only half the measured."}, "notes": ["If p, d or f levels of Bi and Te form a band edge, spin–orbit coupling mixes them, which can brighten a weak or forbidden transition, though not one that parity forbids, and can shrink the spread between polarisations.", "The onsets share the error of HSE06's gap. In our tests on 56 compounds of Tl, Pb or Bi, HSE06 without spin–orbit coupling missed the measured gap by 0.5 eV on average, and was usually too wide.", "Coordinates of k are in the reciprocal axes of the conventional cell.", "The remaining notes are on the crystal's structure and ground state.", "With spin–orbit coupling a gap in r²SCAN is usually too narrow, so it needn't be nearer the real one than the gap without."], "caution": "Some of these results are doubtful; see the notes after them.", "values": {"refractive_index_at_long_wavelengths": 2.12, "electronic_permittivity": 4.51, "refractive_index_at_589_nm": 2.19, "refractive_index_at_589_nm_by_polarisation": {"along a": 2.22, "along b": 2.22, "along c": 2.13}, "birefringence_at_long_wavelengths": 0.081, "birefringence_at_589_nm": 0.092, "abbe_number": 25, "onset_of_direct_absorption_at_1_per_μm_eV": 4.56, "onset_above_band_gap_eV": 0.0, "onset_of_direct_absorption_at_10_per_μm_eV": 5.05, "direct_absorption_at_589_nm_per_μm": 0, "efficiency_of_an_ideal_solar_cell_0.5_μm_thick_by_direct_absorption_percent": 0.0}, "structure": {"cell": {"a": 6.718, "b": 7.147, "c": 7.597}, "sites": [["Bi", "4a", 0.1512, 0.1601, 0], ["Te", "4a", 0.1893, 0.6453, 0.1773], ["O", "4a", 0.0582, 0.2309, 0.7041], ["O", "4a", 0.0871, 0.4667, 0.0174], ["O", "4a", 0.2042, 0.8239, 0.5195], ["F", "4a", 0.0748, 0.1579, 0.3124]], "relaxed_in": "r²SCAN", "starting_structure": "a guess, made by putting other elements into another crystal's structure, and relaxing or resizing it with learned potentials"}, "ground_state": {"method": "r²SCAN", "program": "dft", "energy_above_hull_meV_per_atom": 0, "magnetic_order": "none"}, "notes_on_the_results": {"notes": ["Every transition is moved up by 0.77 eV, which makes the least direct gap 4.56 eV, as in HSE06. That is also its band gap.", "The transition across r²SCAN's least direct gap, at a point near k = (0.2, 0.5, 0), is weak: its Kane energy 2|p|²/m is 0.57 eV, as a mean over polarisations (0.47 along a, 0.00 along b and 1.2 along c). The first transition at that point whose mean Kane energy is 1 eV or more lies 0.70 eV higher.", "Some polarisation reaches 1 per μm at 4.56 eV, and at 4.78 eV all of them do, a spread of 0.22 eV. By axis, it is first reached at 4.57 eV along a, 4.78 eV along b and 4.56 eV along c.", "Up to 12 eV, the mean ε₂, smoothed by 0.1 eV, has peaks of 6.5 at 5.9 eV and 7.0 at 7.3 eV.", "Spin–orbit coupling, which is left out, narrows the least direct gap by 0.48 eV, and may move the onsets by as much.", "The remaining notes are on the crystal's structure and ground state.", "Without spin–orbit coupling, a wide gap in r²SCAN of an oxide of Bi is typically within about 10% of the measured edge of absorption."]}, "run_times": {"this_property": ["HSE06 single point with band energies (24 atoms, 3×3×3 k-mesh, bands at 10 k-points): 49 s on 16 vCPUs (AMD EPYC).", "r²SCAN single point with independent-particle optics (24 atoms, 54 k-points, 188 bands, k·p interpolation between the k-points): 2.2 min on 4 vCPUs (AMD EPYC).", "r²SCAN single point with independent-particle optics (24 atoms, 54 k-points, 1 k-point for the optics, 43 empty bands): 50 s on 4 vCPUs (AMD EPYC).", "Together these used 25 vCPU-minutes."]}}